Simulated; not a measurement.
{"formula": "Nd2Cu(SO4)2(TeO3)2", "space_group": "P-1", "property": "magnetic ordering temperature, exchange couplings and magnons", "method": {"name": "r²SCAN+U (U = 3 eV on Cu) fit to collinear orders' energies, with a classical Monte Carlo", "program": "Our DFT code and UppASD 6.0.2", "known_error": "Our tests had too few crystals with such spins to give its error."}, "notes": ["The couplings are from the energies of collinear orders, with the relaxed crystal held. 14 runs were made, in cells of up to 42 atoms. The k-meshes have 18 to 27 points.", "The magnons are from linear spin-wave theory without anisotropy.", "Without a U, this fit gave KCuF₃ five times its measured temperature, so with spins on Cu its temperatures may be far too high.", "The Curie–Weiss temperature is much rougher than an ordering temperature, and can have the wrong sign where couplings compete.", "A coupling's neighbours are the number of such pairs that an atom of its first site has, on average.", "With the same couplings, quantum spins S would have mean-field and Curie–Weiss temperatures (S + 1)/S times as large as these classical ones.", "With a U the couplings and magnons may still be too strong. Classical spins order too low, which can hide that in the temperature.", "The values leave out spin–orbit coupling.", "The remaining notes are on the crystal's structure and ground state.", "Nd is calculated as trivalent, with its 4f electrons held in the core, so their moment and levels are left out. Its PAW file is pslibrary's, regenerated with an added f projector that was set by agreement with VASP.", "VASP's runs for spin–orbit coupling didn't start from the ground state's filling of the orbitals, and with a U they may have ended in others.", "In our tests on ten oxides and oxychlorides of divalent Cu, the gap in r²SCAN with a U missed measured ones by 0.4 eV on average, and was from 1.0 too narrow to 0.4 too wide.", "The ground state's values with spin–orbit coupling are our DFT code's without it, plus the changes that VASP finds in r²SCAN+U, since our DFT code can't add it with our PAW files that hold 4f electrons in the core.", "r²SCAN+U can choose the wrong magnetic order, or give one to a crystal that really has none."], "caution": "Some of these results are doubtful; see the notes after them.", "values": {"neel_temperature_without_4f_moments_K": null, "mean_field_temperature_without_4f_moments_K": 7.3, "curie_weiss_temperature_without_4f_moments_K": -7.3, "model_keeps_the_order": true, "magnon_bandwidth_meV": 3.8, "fastest_magnon_speed_km_per_s": 3.0, "slowest_magnon_speed_km_per_s": 0.12, "mean_spins_with_what_they_induce_μB": {"Cu": 1.0}, "chief_couplings": [{"pair": "Cu–Cu", "distance_Å": 5.24, "neighbours": 2, "spins": "opposed", "J_meV": -0.94}, {"pair": "Cu–Cu", "distance_Å": 8.02, "neighbours": 2, "spins": "opposed", "J_meV": 0.0}, {"pair": "Cu–Cu", "distance_Å": 8.32, "neighbours": 2, "spins": "opposed", "J_meV": 0.0}, {"pair": "Cu–Cu", "distance_Å": 8.44, "neighbours": 2, "spins": "parallel", "J_meV": 0.0}, {"pair": "Cu–Cu", "distance_Å": 8.54, "neighbours": 2, "spins": "parallel", "J_meV": 0.0}, {"pair": "Cu–Cu", "distance_Å": 9.02, "neighbours": 2, "spins": "opposed", "J_meV": -0.01}, {"pair": "Cu–Cu", "distance_Å": 9.24, "neighbours": 2, "spins": "parallel", "J_meV": 0.0}]}, "structure": {"cell": {"a": 5.239, "b": 8.024, "c": 8.321, "alpha": 62.16, "beta": 74.17, "gamma": 85.62}, "sites": [["Nd", "2i", 0.0698, 0.2491, 0.5192], ["Cu", "1a", 0, 0, 0], ["Te", "2i", 0.4905, 0.7335, 0.1474], ["S", "2i", 0.2516, 0.7452, 0.7563], ["O", "2i", 0.1326, 0.7489, 0.9349], ["O", "2i", 0.1455, 0.5843, 0.7483], ["O", "2i", 0.1804, 0.9166, 0.597], ["O", "2i", 0.2543, 0.9278, 0.1506], ["O", "2i", 0.2644, 0.5643, 0.3819], ["O", "2i", 0.2719, 0.1848, 0.7657], ["O", "2i", 0.4573, 0.2602, 0.277]], "relaxed_in": "r²SCAN+U (U = 3 eV on Cu)", "starting_structure": "a measured one from the Crystallography Open Database"}, "ground_state": {"method": "r²SCAN+U", "program": "our DFT code", "energy_above_hull_meV_per_atom": 0, "magnetic_order_without_4f_moments": "antiferromagnetic"}, "notes_on_the_results": {"notes": ["They are fitted to E = −Σ J e·e over pairs of unit vectors, so a positive J favours parallel spins. There are 7 couplings, out to 9.2 Å, which take in those of longer bonds. They have as many terms as there are energies, so nothing tests the fit. The 4f spins of Nd are left out, since those electrons are held in the core. So these results are for the other spins alone. In the real crystal the 4f spins couple to those, which can change the order, its temperature and its magnons, most where the other spins' own couplings are weak.", "All of one atom's couplings add up to: Cu +1.89 meV. In such a sum each counts as positive where it favours this order. In the model, parallel spins lie 1.9 meV per spin above this order, with the structure held.", "In the model this order is stable against every small turn, so no spiral, canting or other order lies lower.", "In a classical Monte Carlo (UppASD) it orders at 0.84 K, against 7.3 K in mean field. Its couplings of over a twentieth of the strongest join the spins only into chains. The Monte Carlo's figure then rests on what little holds the order together, and on the shape of the sample that was simulated, so it isn't given as a value. Whether and where the real crystal orders would also depend on quantum fluctuations and on the anisotropy, which is left out."]}, "run_times": {"this_property": ["Our DFT code, r²SCAN+U single point, 14 runs (42 atoms, spin-polarised): from 20 s (20 k-points) to 37 s (3×3×3 k-mesh) on 16 vCPUs (AMD EPYC), summing to 5.9 min.", "UppASD, classical Heisenberg Monte Carlo temperature scan with the model's ground state and spin waves (2 spins and 14 couplings per cell, supercells of some thousands of spins): 20 s on 16 vCPUs (AMD EPYC).", "Together these used 1.7 vCPU-hours."]}}